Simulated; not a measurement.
{"material": "amorphous Ca₀.₇Sc₀.₃O₁.₁₅ on 4H-SiC", "family": "amorphous insulators on GaN and silicon carbide", "design": {"channel": "4H-SiC", "host": "Ca", "guest": "Sc", "share": 0.3, "nitrogen": 0}, "what": "one periodic stack of amorphous Ca₀.₇Sc₀.₃O₁.₁₅ and 4H-SiC(0001), with two interfaces", "formula": "Ca33Sc14C120H24O66Si120", "method": "Quenched from the melt with the learned potential PET-MAD, and partly relaxed in r²SCAN with the channel's inner planes held. The barriers use this stack's line-up, HSE06 edges for the channel, and dielectric-dependent PBE0 edges for the vibrating glass. The channel is two mirrored halves, whose backs are capped with hydrogen and face each other across a gap.", "check_against_measurements": {"summary": "Barriers for holes were compared with 18 photoemission values from three groups, mostly of simple oxides on GaN. A change of insulator within one group's values was 0.63 eV off, against 1.03 eV for predicting no change, but among the metal oxides alone it was hardly better than predicting no change. Barriers for electrons failed the same check (1.6 eV off, no better than no change), and oxynitrides, the interface's own dipole and the other properties are unchecked.", "properties": {"barrier for holes": {"bar": "missed, with an error in a change of 0.63 eV, where 0.5 was allowed and predicting no change gives 1.03", "least_change_taken_as_resolved": "0.65 eV"}}, "failed": {"barrier for electrons": "an error in a change of 1.63 eV, against a bar of 0.50 and 1.60 for predicting no change"}}, "known_limit": "Against 12 measured cases on GaN and SiC, ten of this method's conduction edges were within about 0.8 eV, as often high as low. MgO's was about 3 eV too low, and that of an oxide of Al and Ti 1.5 eV too high. So a change in the barrier for electrons between insulators was no better than predicting none.", "caveats": ["By our own rule, a cell is partly crystallised if its cations' strongest Bragg peak is over half a perfect crystal's. Glassy ones have 0.15 to 0.4 of it, and some lie between.", "The hybrid's gaps of these glasses can miss those of real films by about 2 eV either way. Silica's is 9.9 eV against a measured 8.9 (Afanas'ev and Stesmans, 2000), and MgO's barriers on GaN are 2.3 eV for holes and 0.1 for electrons, against a measured 1.2 and 2.8 (Supardan and colleagues, 2019)."], "quench_ps": 13.8, "partly_crystallised": false, "strongest_bragg_peak_of_the_cations": 0.268, "barriers_ev": {"electrons": -0.258, "holes": 2.382}, "r2scan_gap_at_one_k_point_ev": 1.144, "largest_force_left_ev_angstrom": 0.039, "structure_from_learned_potential": {"lattice_angstrom": [[9.228, 5.328, 0.0], [-9.228, 5.328, 0.0], [0.0, 0.0, 53.212]], "sites_fractional": [["Si", 0.0005, 0.5013, 0.5157], ["Si", 0.1655, 0.8357, 0.5085], ["Si", 0.9991, 0.0041, 0.5148], ["Si", 0.1664, 0.3322, 0.5161], ["Si", 0.3343, 0.6693, 0.516], ["Si", 0.3352, 0.171, 0.5158], ["Si", 0.5005, 0.5082, 0.5157], ["Si", 0.671, 0.8372, 0.5144], ["Si", 0.4985, 0.9975, 0.5149], ["Si", 0.6652, 0.3359, 0.5159], ["Si", 0.8334, 0.6662, 0.5171], ["Si", 0.8312, 0.1703, 0.5156], ["C", 0.1672, 0.6684, 0.5032], ["C", 0.3338, 0.0028, 0.5029], ["C", 0.168, 0.1676, 0.5032], ["C", 0.3311, 0.502, 0.5035], ["C", 0.5004, 0.8328, 0.503], ["C", 0.5002, 0.3379, 0.5037], ["C", 0.6701, 0.6696, 0.5032], ["C", 0.8346, 0.0054, 0.5026], ["C", 0.6637, 0.1678, 0.5035], ["C", 0.8338, 0.5005, 0.5037], ["C", 0.9979, 0.8349, 0.5033], ["C", 0.0002, 0.335, 0.5037], ["Si", 0.1667, 0.666, 0.4672], ["Si", 0.334, 0.0013, 0.4671], ["Si", 0.1671, 0.1675, 0.468], ["Si", 0.3331, 0.5003, 0.4682], ["Si", 0.5003, 0.8328, 0.4678], ["Si", 0.5001, 0.3347, 0.4682], ["Si", 0.6671, 0.6665, 0.4681], ["Si", 0.8336, 0.0015, 0.4676], ["Si", 0.6666, 0.1671, 0.468], ["Si", 0.8327, 0.4995, 0.4683], ["Si", 0.9985, 0.8333, 0.4673], ["Si", 0.9997, 0.3332, 0.4682], ["C", 0.1667, 0.5, 0.456], ["C", 0.3333, 0.8333, 0.456], ["C", 0.1667, 1.0, 0.456], ["C", 0.3333, 0.3333, 0.456], ["C", 0.5, 0.6667, 0.456], ["C", 0.5, 0.1667, 0.456], ["C", 0.6667, 0.5, 0.456], ["C", 0.8333, 0.8333, 0.456], ["C", 0.6667, 1.0, 0.456], ["C", 0.8333, 0.3333, 0.456], ["C", 0.0, 0.6667, 0.456], ["C", 0.0, 0.1667, 0.456], ["Si", 0.1667, 0.5, 0.4204], ["Si", 0.3333, 0.8333, 0.4204], ["Si", 0.1667, 1.0, 0.4204], ["Si", 0.3333, 0.3333, 0.4204], ["Si", 0.5, 0.6667, 0.4204], ["Si", 0.5, 0.1667, 0.4204], ["Si", 0.6667, 0.5, 0.4204], ["Si", 0.8333, 0.8333, 0.4204], ["Si", 0.6667, 1.0, 0.4204], ["Si", 0.8333, 0.3333, 0.4204], ["Si", 0.0, 0.6667, 0.4204], ["Si", 0.0, 0.1667, 0.4204], ["C", 0.1667, 0.6667, 0.4085], ["C", 0.3333, 0.0, 0.4085], ["C", 0.1667, 0.1667, 0.4085], ["C", 0.3333, 0.5, 0.4085], ["C", 0.5, 0.8333, 0.4085], ["C", 0.5, 0.3333, 0.4085], ["C", 0.6667, 0.6667, 0.4085], ["C", 0.8333, 0.0, 0.4085], ["C", 0.6667, 0.1667, 0.4085], ["C", 0.8333, 0.5, 0.4085], ["C", 0.0, 0.8333, 0.4085], ["C", 0.0, 0.3333, 0.4085], ["Si", 0.1667, 0.6667, 0.373], ["Si", 0.3333, 0.0, 0.373], ["Si", 0.1667, 0.1667, 0.373], ["Si", 0.3333, 0.5, 0.373], ["Si", 0.5, 0.8333, 0.373], ["Si", 0.5, 0.3333, 0.373], ["Si", 0.6667, 0.6667, 0.373], ["Si", 0.8333, 0.0, 0.373], ["Si", 0.6667, 0.1667, 0.373], ["Si", 0.8333, 0.5, 0.373], ["Si", 0.0, 0.8333, 0.373], ["Si", 0.0, 0.3333, 0.373], ["C", 1.0, 0.5, 0.3613], ["C", 0.1667, 0.8333, 0.3613], ["C", 0.0, 0.0, 0.3613], ["C", 0.1667, 0.3333, 0.3613], ["C", 0.3333, 0.6667, 0.3613], ["C", 0.3333, 0.1667, 0.3613], ["C", 0.5, 0.5, 0.3613], ["C", 0.6667, 0.8333, 0.3613], ["C", 0.5, 1.0, 0.3613], ["C", 0.6667, 0.3333, 0.3613], ["C", 0.8333, 0.6667, 0.3613], ["C", 0.8333, 0.1667, 0.3613], ["Si", 1.0, 0.5, 0.3257], ["Si", 0.1667, 0.8333, 0.3257], ["Si", 0.0, 0.0, 0.3257], ["Si", 0.1667, 0.3333, 0.3257], ["Si", 0.3333, 0.6667, 0.3257], ["Si", 0.3333, 0.1667, 0.3257], ["Si", 0.5, 0.5, 0.3257], ["Si", 0.6667, 0.8333, 0.3257], ["Si", 0.5, 1.0, 0.3257], ["Si", 0.6667, 0.3333, 0.3257], ["Si", 0.8333, 0.6667, 0.3257], ["Si", 0.8333, 0.1667, 0.3257], ["C", 0.1667, 0.6667, 0.3139], ["C", 0.3333, 0.0, 0.3139], ["C", 0.1667, 0.1667, 0.3139], ["C", 0.3333, 0.5, 0.3139], ["C", 0.5, 0.8333, 0.3139], ["C", 0.5, 0.3333, 0.3139], ["C", 0.6667, 0.6667, 0.3139], ["C", 0.8333, 0.0, 0.3139], ["C", 0.6667, 0.1667, 0.3139], ["C", 0.8333, 0.5, 0.3139], ["C", 0.0, 0.8333, 0.3139], ["C", 0.0, 0.3333, 0.3139], ["H", 0.1667, 0.6667, 0.2938], ["H", 0.3333, 0.0, 0.2938], ["H", 0.1667, 0.1667, 0.2938], ["H", 0.3333, 0.5, 0.2938], ["H", 0.5, 0.8333, 0.2938], ["H", 0.5, 0.3333, 0.2938], ["H", 0.6667, 0.6667, 0.2938], ["H", 0.8333, 0.0, 0.2938], ["H", 0.6667, 0.1667, 0.2938], ["H", 0.8333, 0.5, 0.2938], ["H", 0.0, 0.8333, 0.2938], ["H", 0.0, 0.3333, 0.2938], ["Si", 0.0007, 0.5031, 0.9987], ["Si", 0.1688, 0.8356, 0.0008], ["Si", 0.0002, 0.0018, 0.0002], ["Si", 0.1683, 0.3342, 0.0001], ["Si", 0.331, 0.6673, 0.0014], ["Si", 0.3317, 0.1668, 0.9981], ["Si", 0.4988, 0.5032, 0.9988], ["Si", 0.6622, 0.8334, 0.0011], ["Si", 0.4998, 0.0037, 0.0], ["Si", 0.6677, 0.3369, 0.9987], ["Si", 0.8344, 0.6714, 0.9997], ["Si", 0.8376, 0.1683, 0.9994], ["C", 0.1647, 0.6671, 0.0122], ["C", 0.3344, 0.0036, 0.0117], ["C", 0.1672, 0.1675, 0.0117], ["C", 0.3331, 0.5012, 0.012], ["C", 0.4973, 0.8358, 0.0124], ["C", 0.4992, 0.3346, 0.0105], ["C", 0.6654, 0.6676, 0.0118], ["C", 0.8326, 0.0006, 0.0117], ["C", 0.6695, 0.1698, 0.0107], ["C", 0.8339, 0.5022, 0.011], ["C", 0.0018, 0.8363, 0.0119], ["C", 0.0012, 0.3362, 0.0112], ["Si", 0.1658, 0.6663, 0.0475], ["Si", 0.3336, 0.0011, 0.0472], ["Si", 0.1672, 0.1668, 0.0471], ["Si", 0.3335, 0.4999, 0.0473], ["Si", 0.4994, 0.8339, 0.0476], ["Si", 0.4998, 0.3335, 0.0465], ["Si", 0.6662, 0.6663, 0.0472], ["Si", 0.8334, 0.0003, 0.0473], ["Si", 0.6673, 0.1675, 0.0469], ["Si", 0.8333, 0.5002, 0.0468], ["Si", 0.0003, 0.8339, 0.0473], ["Si", 0.0001, 0.334, 0.047], ["C", 0.1667, 0.5, 0.059], ["C", 0.3333, 0.8333, 0.059], ["C", 0.1667, 1.0, 0.059], ["C", 0.3333, 0.3333, 0.059], ["C", 0.5, 0.6667, 0.059], ["C", 0.5, 0.1667, 0.059], ["C", 0.6667, 0.5, 0.059], ["C", 0.8333, 0.8333, 0.059], ["C", 0.6667, 1.0, 0.059], ["C", 0.8333, 0.3333, 0.059], ["C", 0.0, 0.6667, 0.059], ["C", 0.0, 0.1667, 0.059], ["Si", 0.1667, 0.5, 0.0946], ["Si", 0.3333, 0.8333, 0.0946], ["Si", 0.1667, 1.0, 0.0946], ["Si", 0.3333, 0.3333, 0.0946], ["Si", 0.5, 0.6667, 0.0946], ["Si", 0.5, 0.1667, 0.0946], ["Si", 0.6667, 0.5, 0.0946], ["Si", 0.8333, 0.8333, 0.0946], ["Si", 0.6667, 1.0, 0.0946], ["Si", 0.8333, 0.3333, 0.0946], ["Si", 0.0, 0.6667, 0.0946], ["Si", 0.0, 0.1667, 0.0946], ["C", 0.1667, 0.6667, 0.1065], ["C", 0.3333, 0.0, 0.1065], ["C", 0.1667, 0.1667, 0.1065], ["C", 0.3333, 0.5, 0.1065], ["C", 0.5, 0.8333, 0.1065], ["C", 0.5, 0.3333, 0.1065], ["C", 0.6667, 0.6667, 0.1065], ["C", 0.8333, 0.0, 0.1065], ["C", 0.6667, 0.1667, 0.1065], ["C", 0.8333, 0.5, 0.1065], ["C", 0.0, 0.8333, 0.1065], ["C", 0.0, 0.3333, 0.1065], ["Si", 0.1667, 0.6667, 0.142], ["Si", 0.3333, 0.0, 0.142], ["Si", 0.1667, 0.1667, 0.142], ["Si", 0.3333, 0.5, 0.142], ["Si", 0.5, 0.8333, 0.142], ["Si", 0.5, 0.3333, 0.142], ["Si", 0.6667, 0.6667, 0.142], ["Si", 0.8333, 0.0, 0.142], ["Si", 0.6667, 0.1667, 0.142], ["Si", 0.8333, 0.5, 0.142], ["Si", 0.0, 0.8333, 0.142], ["Si", 0.0, 0.3333, 0.142], ["C", 1.0, 0.5, 0.1537], ["C", 0.1667, 0.8333, 0.1537], ["C", 0.0, 0.0, 0.1537], ["C", 0.1667, 0.3333, 0.1537], ["C", 0.3333, 0.6667, 0.1537], ["C", 0.3333, 0.1667, 0.1537], ["C", 0.5, 0.5, 0.1537], ["C", 0.6667, 0.8333, 0.1537], ["C", 0.5, 1.0, 0.1537], ["C", 0.6667, 0.3333, 0.1537], ["C", 0.8333, 0.6667, 0.1537], ["C", 0.8333, 0.1667, 0.1537], ["Si", 1.0, 0.5, 0.1893], ["Si", 0.1667, 0.8333, 0.1893], ["Si", 0.0, 0.0, 0.1893], ["Si", 0.1667, 0.3333, 0.1893], ["Si", 0.3333, 0.6667, 0.1893], ["Si", 0.3333, 0.1667, 0.1893], ["Si", 0.5, 0.5, 0.1893], ["Si", 0.6667, 0.8333, 0.1893], ["Si", 0.5, 1.0, 0.1893], ["Si", 0.6667, 0.3333, 0.1893], ["Si", 0.8333, 0.6667, 0.1893], ["Si", 0.8333, 0.1667, 0.1893], ["C", 0.1667, 0.6667, 0.2011], ["C", 0.3333, 0.0, 0.2011], ["C", 0.1667, 0.1667, 0.2011], ["C", 0.3333, 0.5, 0.2011], ["C", 0.5, 0.8333, 0.2011], ["C", 0.5, 0.3333, 0.2011], ["C", 0.6667, 0.6667, 0.2011], ["C", 0.8333, 0.0, 0.2011], ["C", 0.6667, 0.1667, 0.2011], ["C", 0.8333, 0.5, 0.2011], ["C", 0.0, 0.8333, 0.2011], ["C", 0.0, 0.3333, 0.2011], ["H", 0.1667, 0.6667, 0.2212], ["H", 0.3333, 0.0, 0.2212], ["H", 0.1667, 0.1667, 0.2212], ["H", 0.3333, 0.5, 0.2212], ["H", 0.5, 0.8333, 0.2212], ["H", 0.5, 0.3333, 0.2212], ["H", 0.6667, 0.6667, 0.2212], ["H", 0.8333, 0.0, 0.2212], ["H", 0.6667, 0.1667, 0.2212], ["H", 0.8333, 0.5, 0.2212], ["H", 0.0, 0.8333, 0.2212], ["H", 0.0, 0.3333, 0.2212], ["O", 0.3264, 0.6749, 0.5466], ["Ca", 0.776, 0.8176, 0.8334], ["O", 0.6834, 0.8486, 0.5446], ["Ca", 0.4953, 0.3707, 0.571], ["O", 0.6756, 0.7837, 0.8777], ["Ca", 0.164, 0.482, 0.5719], ["O", 0.6403, 0.4779, 0.8648], ["O", 0.9628, 0.062, 0.5956], ["O", 0.5022, 0.0063, 0.9689], ["O", 0.3333, 0.7223, 0.9245], ["O", 0.6883, 0.1062, 0.8662], ["O", 0.3988, 0.2156, 0.6897], ["Ca", 0.1353, 0.6028, 0.6327], ["O", 0.0972, 0.224, 0.6913], ["O", 0.9903, 0.002, 0.5451], ["O", 0.6328, 0.9527, 0.9217], ["Ca", 0.922, 0.1304, 0.7221], ["Ca", 0.2986, 0.8512, 0.5703], ["O", 0.3912, 0.3392, 0.9069], ["O", 0.9807, 0.4043, 0.6048], ["O", 0.3265, 0.6697, 0.9705], ["Sc", 0.6777, 0.0501, 0.6747], ["O", 0.1834, 0.1416, 0.6485], ["O", 0.7956, 0.0875, 0.7549], ["O", 0.2029, 0.452, 0.6505], ["Sc", 0.5621, 0.557, 0.8888], ["O", 0.1099, 0.344, 0.92], ["O", 0.9735, 0.0084, 0.9195], ["Ca", 0.8131, 0.0349, 0.8906], ["O", 0.6087, 0.161, 0.6475], ["O", 0.8131, 0.9702, 0.6915], ["O", 0.88, 0.824, 0.6523], ["O", 0.6633, 0.3373, 0.5468], ["Sc", 0.7964, 0.3092, 0.6267], ["Sc", 0.9393, 0.6886, 0.6679], ["Ca", 0.8487, 0.5003, 0.5706], ["O", 0.3243, 0.1586, 0.9672], ["O", 0.1685, 0.3281, 0.9693], ["O", 0.8469, 0.6663, 0.5469], ["Sc", 0.7498, 0.1236, 0.7894], ["O", 0.8387, 0.6844, 0.9696], ["Ca", 0.0871, 0.2582, 0.6207], ["Sc", 0.0156, 0.1807, 0.9467], ["O", 0.6448, 0.8314, 0.9706], ["O", 0.3572, 0.5452, 0.8839], ["O", 0.0166, 0.5112, 0.5461], ["Sc", 0.8562, 0.2214, 0.8429], ["Ca", 0.3279, 0.9819, 0.683], ["O", 0.7961, 0.0343, 0.8198], ["Ca", 0.9062, 0.7807, 0.8945], ["Ca", 0.7879, 0.8161, 0.9442], ["Ca", 0.6136, 0.1429, 0.5725], ["O", 0.7621, 0.5916, 0.6877], ["O", 0.9989, 0.0073, 0.9691], ["Ca", 0.4767, 0.7998, 0.8886], ["Sc", 0.9784, 0.0523, 0.6667], ["O", 0.019, 0.2512, 0.8702], ["O", 0.1784, 0.837, 0.97], ["Ca", 0.6524, 0.2852, 0.8795], ["O", 0.8379, 0.3069, 0.8089], ["O", 0.5011, 0.5276, 0.5458], ["O", 0.1652, 0.3217, 0.5464], ["O", 0.6694, 0.3383, 0.9677], ["Ca", 0.0062, 0.363, 0.677], ["O", 0.8704, 0.4148, 0.8589], ["O", 0.6981, 0.6115, 0.9183], ["O", 0.5982, 0.8603, 0.6515], ["O", 0.5155, 0.9874, 0.6984], ["O", 0.3119, 0.3366, 0.5994], ["Ca", 0.6909, 0.1717, 0.9437], ["O", 0.6257, 0.6625, 0.6056], ["Ca", 0.6969, 0.546, 0.629], ["Sc", 0.4958, 0.8455, 0.9496], ["O", 0.7954, 0.2398, 0.6991], ["Ca", 0.6281, 0.1174, 0.7343], ["Ca", 0.8306, 0.529, 0.9412], ["O", 0.6571, 0.9708, 0.5915], ["Ca", 0.3165, 0.5017, 0.9418], ["O", 0.151, 0.7667, 0.6651], ["Ca", 0.6387, 0.3458, 0.6815], ["Ca", 0.5232, 0.7137, 0.5722], ["Ca", 0.4061, 0.5488, 0.6257], ["Ca", 0.6731, 0.7433, 0.6794], ["O", 0.6756, 0.3614, 0.6032], ["O", 0.8916, 0.1626, 0.6488], ["O", 0.4908, 0.4291, 0.6509], ["Ca", 0.4863, 0.9257, 0.6219], ["O", 0.3425, 0.1693, 0.5461], ["Sc", 0.1601, 0.6835, 0.947], ["O", 0.314, 0.6935, 0.602], ["Sc", 0.8305, 0.0157, 0.5662], ["Sc", 0.8251, 0.5657, 0.8443], ["Sc", 0.2188, 0.3369, 0.8894], ["Ca", 0.1476, 0.9749, 0.9431], ["Ca", 0.4931, 0.3423, 0.9445], ["O", 0.4884, 0.5051, 0.9682], ["O", 0.9285, 0.7679, 0.855], ["Ca", 0.7131, 0.3975, 0.7913], ["O", 0.0083, 0.5151, 0.9676], ["O", 0.7815, 0.3393, 0.9145], ["Ca", 0.1659, 0.1433, 0.5714], ["O", 0.7525, 0.5937, 0.8125], ["O", 0.0418, 0.7191, 0.9221], ["O", 0.8782, 0.492, 0.6483], ["O", 0.8202, 0.1689, 0.5464], ["O", 0.8543, 0.1694, 0.9683], ["Ca", 0.7701, 0.8967, 0.6205], ["Sc", 0.2967, 0.301, 0.6726], ["Ca", 0.4044, 0.2054, 0.6249], ["O", 0.479, 0.9839, 0.5449], ["O", 0.61, 0.1805, 0.7732], ["O", 0.3934, 0.0386, 0.5976], ["Ca", 0.9918, 0.4321, 0.8935]]}, "structure_after_r2scan": {"lattice_angstrom": [[9.228, 5.328, 0.0], [-9.228, 5.328, 0.0], [0.0, 0.0, 53.212]], "sites_fractional": [["Si", 0.001, 0.4999, 0.5161], ["Si", 0.1658, 0.8336, 0.5075], ["Si", 0.9998, 0.0009, 0.5142], ["Si", 0.1671, 0.3301, 0.5161], ["Si", 0.3361, 0.6665, 0.5162], ["Si", 0.3359, 0.1679, 0.5155], ["Si", 0.5007, 0.5038, 0.5156], ["Si", 0.6702, 0.8339, 0.5143], ["Si", 0.4986, 0.9946, 0.515], ["Si", 0.666, 0.3323, 0.5158], ["Si", 0.8329, 0.6652, 0.5165], ["Si", 0.8322, 0.1665, 0.5159], ["C", 0.1681, 0.6665, 0.5036], ["C", 0.3344, 0.0005, 0.5028], ["C", 0.1687, 0.1659, 0.5032], ["C", 0.3318, 0.4994, 0.5037], ["C", 0.5005, 0.8308, 0.5031], ["C", 0.5012, 0.3351, 0.5038], ["C", 0.6688, 0.6669, 0.5032], ["C", 0.8345, 0.0023, 0.5027], ["C", 0.6648, 0.1649, 0.5039], ["C", 0.8343, 0.499, 0.504], ["C", 0.9982, 0.8324, 0.5029], ["C", 0.0005, 0.3332, 0.5042], ["Si", 0.1669, 0.6657, 0.4671], ["Si", 0.334, 0.0009, 0.4669], ["Si", 0.1672, 0.1674, 0.4679], ["Si", 0.3334, 0.5, 0.4682], ["Si", 0.5004, 0.8324, 0.4679], ["Si", 0.5002, 0.3342, 0.4682], ["Si", 0.6668, 0.666, 0.468], ["Si", 0.8335, 0.0011, 0.4677], ["Si", 0.6668, 0.1663, 0.4682], ["Si", 0.8327, 0.499, 0.4683], ["Si", 0.9986, 0.8329, 0.4669], ["Si", 0.9995, 0.3328, 0.4684], ["C", 0.1667, 0.5, 0.456], ["C", 0.3333, 0.8333, 0.456], ["C", 0.1667, 1.0, 0.456], ["C", 0.3333, 0.3333, 0.456], ["C", 0.5, 0.6667, 0.456], ["C", 0.5, 0.1667, 0.456], ["C", 0.6667, 0.5, 0.456], ["C", 0.8333, 0.8333, 0.456], ["C", 0.6667, 1.0, 0.456], ["C", 0.8333, 0.3333, 0.456], ["C", 0.0, 0.6667, 0.456], ["C", 0.0, 0.1667, 0.456], ["Si", 0.1667, 0.5, 0.4204], ["Si", 0.3333, 0.8333, 0.4204], ["Si", 0.1667, 1.0, 0.4204], ["Si", 0.3333, 0.3333, 0.4204], ["Si", 0.5, 0.6667, 0.4204], ["Si", 0.5, 0.1667, 0.4204], ["Si", 0.6667, 0.5, 0.4204], ["Si", 0.8333, 0.8333, 0.4204], ["Si", 0.6667, 1.0, 0.4204], ["Si", 0.8333, 0.3333, 0.4204], ["Si", 0.0, 0.6667, 0.4204], ["Si", 0.0, 0.1667, 0.4204], ["C", 0.1667, 0.6667, 0.4085], ["C", 0.3333, 0.0, 0.4085], ["C", 0.1667, 0.1667, 0.4085], ["C", 0.3333, 0.5, 0.4085], ["C", 0.5, 0.8333, 0.4085], ["C", 0.5, 0.3333, 0.4085], ["C", 0.6667, 0.6667, 0.4085], ["C", 0.8333, 0.0, 0.4085], ["C", 0.6667, 0.1667, 0.4085], ["C", 0.8333, 0.5, 0.4085], ["C", 0.0, 0.8333, 0.4085], ["C", 0.0, 0.3333, 0.4085], ["Si", 0.1667, 0.6667, 0.373], ["Si", 0.3333, 0.0, 0.373], ["Si", 0.1667, 0.1667, 0.373], ["Si", 0.3333, 0.5, 0.373], ["Si", 0.5, 0.8333, 0.373], ["Si", 0.5, 0.3333, 0.373], ["Si", 0.6667, 0.6667, 0.373], ["Si", 0.8333, 0.0, 0.373], ["Si", 0.6667, 0.1667, 0.373], ["Si", 0.8333, 0.5, 0.373], ["Si", 0.0, 0.8333, 0.373], ["Si", 0.0, 0.3333, 0.373], ["C", 1.0, 0.5, 0.3613], ["C", 0.1667, 0.8333, 0.3613], ["C", 0.0, 0.0, 0.3613], ["C", 0.1667, 0.3333, 0.3613], ["C", 0.3333, 0.6667, 0.3613], ["C", 0.3333, 0.1667, 0.3613], ["C", 0.5, 0.5, 0.3613], ["C", 0.6667, 0.8333, 0.3613], ["C", 0.5, 1.0, 0.3613], ["C", 0.6667, 0.3333, 0.3613], ["C", 0.8333, 0.6667, 0.3613], ["C", 0.8333, 0.1667, 0.3613], ["Si", 1.0, 0.5, 0.3257], ["Si", 0.1667, 0.8333, 0.3257], ["Si", 0.0, 0.0, 0.3257], ["Si", 0.1667, 0.3333, 0.3257], ["Si", 0.3333, 0.6667, 0.3257], ["Si", 0.3333, 0.1667, 0.3257], ["Si", 0.5, 0.5, 0.3257], ["Si", 0.6667, 0.8333, 0.3257], ["Si", 0.5, 1.0, 0.3257], ["Si", 0.6667, 0.3333, 0.3257], ["Si", 0.8333, 0.6667, 0.3257], ["Si", 0.8333, 0.1667, 0.3257], ["C", 0.1667, 0.6667, 0.3139], ["C", 0.3333, 0.0, 0.3139], ["C", 0.1667, 0.1667, 0.3139], ["C", 0.3333, 0.5, 0.3139], ["C", 0.5, 0.8333, 0.3139], ["C", 0.5, 0.3333, 0.3139], ["C", 0.6667, 0.6667, 0.3139], ["C", 0.8333, 0.0, 0.3139], ["C", 0.6667, 0.1667, 0.3139], ["C", 0.8333, 0.5, 0.3139], ["C", 0.0, 0.8333, 0.3139], ["C", 0.0, 0.3333, 0.3139], ["H", 0.1667, 0.6667, 0.2938], ["H", 0.3333, 0.0, 0.2938], ["H", 0.1667, 0.1667, 0.2938], ["H", 0.3333, 0.5, 0.2938], ["H", 0.5, 0.8333, 0.2938], ["H", 0.5, 0.3333, 0.2938], ["H", 0.6667, 0.6667, 0.2938], ["H", 0.8333, 0.0, 0.2938], ["H", 0.6667, 0.1667, 0.2938], ["H", 0.8333, 0.5, 0.2938], ["H", 0.0, 0.8333, 0.2938], ["H", 0.0, 0.3333, 0.2938], ["Si", 0.9999, 0.5005, 0.9991], ["Si", 0.1667, 0.8331, 0.0001], ["Si", 0.9995, 1.0, 0.0005], ["Si", 0.1666, 0.3316, 0.0005], ["Si", 0.3296, 0.6642, 0.0014], ["Si", 0.3322, 0.1664, 0.9988], ["Si", 0.498, 0.5013, 0.999], ["Si", 0.6626, 0.8311, 0.0014], ["Si", 0.4979, 0.9998, 0.0001], ["Si", 0.6663, 0.3334, 0.9993], ["Si", 0.8334, 0.6684, 0.9997], ["Si", 0.8362, 0.1662, 0.0], ["C", 0.1643, 0.6662, 0.012], ["C", 0.3327, 0.0007, 0.0114], ["C", 0.1667, 0.1659, 0.0119], ["C", 0.332, 0.4989, 0.012], ["C", 0.4966, 0.8329, 0.0124], ["C", 0.4992, 0.3335, 0.0108], ["C", 0.6653, 0.6655, 0.0119], ["C", 0.8322, 0.9988, 0.012], ["C", 0.6675, 0.1663, 0.011], ["C", 0.833, 0.4999, 0.0111], ["C", 0.0008, 0.8341, 0.0117], ["C", 0.0003, 0.3341, 0.0115], ["Si", 0.1658, 0.6664, 0.0474], ["Si", 0.3331, 0.0002, 0.0471], ["Si", 0.167, 0.1664, 0.0472], ["Si", 0.3331, 0.4995, 0.0473], ["Si", 0.4991, 0.8333, 0.0476], ["Si", 0.4997, 0.3334, 0.0467], ["Si", 0.6662, 0.6658, 0.0472], ["Si", 0.8333, 0.9998, 0.0474], ["Si", 0.6669, 0.1666, 0.0469], ["Si", 0.8332, 0.4999, 0.0468], ["Si", 0.0003, 0.8335, 0.0472], ["Si", 1.0, 0.3337, 0.0471], ["C", 0.1667, 0.5, 0.059], ["C", 0.3333, 0.8333, 0.059], ["C", 0.1667, 1.0, 0.059], ["C", 0.3333, 0.3333, 0.059], ["C", 0.5, 0.6667, 0.059], ["C", 0.5, 0.1667, 0.059], ["C", 0.6667, 0.5, 0.059], ["C", 0.8333, 0.8333, 0.059], ["C", 0.6667, 1.0, 0.059], ["C", 0.8333, 0.3333, 0.059], ["C", 0.0, 0.6667, 0.059], ["C", 0.0, 0.1667, 0.059], ["Si", 0.1667, 0.5, 0.0946], ["Si", 0.3333, 0.8333, 0.0946], ["Si", 0.1667, 1.0, 0.0946], ["Si", 0.3333, 0.3333, 0.0946], ["Si", 0.5, 0.6667, 0.0946], ["Si", 0.5, 0.1667, 0.0946], ["Si", 0.6667, 0.5, 0.0946], ["Si", 0.8333, 0.8333, 0.0946], ["Si", 0.6667, 1.0, 0.0946], ["Si", 0.8333, 0.3333, 0.0946], ["Si", 0.0, 0.6667, 0.0946], ["Si", 0.0, 0.1667, 0.0946], ["C", 0.1667, 0.6667, 0.1065], ["C", 0.3333, 0.0, 0.1065], ["C", 0.1667, 0.1667, 0.1065], ["C", 0.3333, 0.5, 0.1065], ["C", 0.5, 0.8333, 0.1065], ["C", 0.5, 0.3333, 0.1065], ["C", 0.6667, 0.6667, 0.1065], ["C", 0.8333, 0.0, 0.1065], ["C", 0.6667, 0.1667, 0.1065], ["C", 0.8333, 0.5, 0.1065], ["C", 0.0, 0.8333, 0.1065], ["C", 0.0, 0.3333, 0.1065], ["Si", 0.1667, 0.6667, 0.142], ["Si", 0.3333, 0.0, 0.142], ["Si", 0.1667, 0.1667, 0.142], ["Si", 0.3333, 0.5, 0.142], ["Si", 0.5, 0.8333, 0.142], ["Si", 0.5, 0.3333, 0.142], ["Si", 0.6667, 0.6667, 0.142], ["Si", 0.8333, 0.0, 0.142], ["Si", 0.6667, 0.1667, 0.142], ["Si", 0.8333, 0.5, 0.142], ["Si", 0.0, 0.8333, 0.142], ["Si", 0.0, 0.3333, 0.142], ["C", 1.0, 0.5, 0.1537], ["C", 0.1667, 0.8333, 0.1537], ["C", 0.0, 0.0, 0.1537], ["C", 0.1667, 0.3333, 0.1537], ["C", 0.3333, 0.6667, 0.1537], ["C", 0.3333, 0.1667, 0.1537], ["C", 0.5, 0.5, 0.1537], ["C", 0.6667, 0.8333, 0.1537], ["C", 0.5, 1.0, 0.1537], ["C", 0.6667, 0.3333, 0.1537], ["C", 0.8333, 0.6667, 0.1537], ["C", 0.8333, 0.1667, 0.1537], ["Si", 1.0, 0.5, 0.1893], ["Si", 0.1667, 0.8333, 0.1893], ["Si", 0.0, 0.0, 0.1893], ["Si", 0.1667, 0.3333, 0.1893], ["Si", 0.3333, 0.6667, 0.1893], ["Si", 0.3333, 0.1667, 0.1893], ["Si", 0.5, 0.5, 0.1893], ["Si", 0.6667, 0.8333, 0.1893], ["Si", 0.5, 1.0, 0.1893], ["Si", 0.6667, 0.3333, 0.1893], ["Si", 0.8333, 0.6667, 0.1893], ["Si", 0.8333, 0.1667, 0.1893], ["C", 0.1667, 0.6667, 0.2011], ["C", 0.3333, 0.0, 0.2011], ["C", 0.1667, 0.1667, 0.2011], ["C", 0.3333, 0.5, 0.2011], ["C", 0.5, 0.8333, 0.2011], ["C", 0.5, 0.3333, 0.2011], ["C", 0.6667, 0.6667, 0.2011], ["C", 0.8333, 0.0, 0.2011], ["C", 0.6667, 0.1667, 0.2011], ["C", 0.8333, 0.5, 0.2011], ["C", 0.0, 0.8333, 0.2011], ["C", 0.0, 0.3333, 0.2011], ["H", 0.1667, 0.6667, 0.2212], ["H", 0.3333, 0.0, 0.2212], ["H", 0.1667, 0.1667, 0.2212], ["H", 0.3333, 0.5, 0.2212], ["H", 0.5, 0.8333, 0.2212], ["H", 0.5, 0.3333, 0.2212], ["H", 0.6667, 0.6667, 0.2212], ["H", 0.8333, 0.0, 0.2212], ["H", 0.6667, 0.1667, 0.2212], ["H", 0.8333, 0.5, 0.2212], ["H", 0.0, 0.8333, 0.2212], ["H", 0.0, 0.3333, 0.2212], ["O", 0.3301, 0.6678, 0.5471], ["Ca", 0.7638, 0.7895, 0.8362], ["O", 0.6801, 0.8417, 0.5447], ["Ca", 0.4986, 0.3575, 0.5704], ["O", 0.6763, 0.7635, 0.8783], ["Ca", 0.1607, 0.4736, 0.5721], ["O", 0.6278, 0.4501, 0.866], ["O", 0.97, 0.0388, 0.5953], ["O", 0.4972, 0.9968, 0.9689], ["O", 0.3364, 0.7205, 0.9245], ["O", 0.6799, 0.0761, 0.8675], ["O", 0.4145, 0.1784, 0.6891], ["Ca", 0.1536, 0.5723, 0.6352], ["O", 0.1155, 0.1824, 0.6924], ["O", 0.9926, 0.9942, 0.5445], ["O", 0.6392, 0.9417, 0.9227], ["Ca", 0.9402, 0.0873, 0.7232], ["Ca", 0.3119, 0.8391, 0.5713], ["O", 0.375, 0.322, 0.9087], ["O", 0.006, 0.3753, 0.6082], ["O", 0.3233, 0.6631, 0.9704], ["Sc", 0.7, 0.0166, 0.6751], ["O", 0.198, 0.1076, 0.6486], ["O", 0.8155, 0.0547, 0.7559], ["O", 0.2224, 0.4177, 0.6526], ["Sc", 0.5545, 0.5368, 0.8897], ["O", 0.0992, 0.3358, 0.9202], ["O", 0.9755, 0.9921, 0.9197], ["Ca", 0.8182, 0.0178, 0.8918], ["O", 0.6413, 0.1361, 0.6485], ["O", 0.8312, 0.9274, 0.6927], ["O", 0.8873, 0.7796, 0.6518], ["O", 0.6659, 0.3306, 0.5468], ["Sc", 0.8118, 0.2871, 0.6258], ["Sc", 0.9494, 0.6499, 0.6692], ["Ca", 0.8429, 0.5051, 0.5689], ["O", 0.3282, 0.1624, 0.9679], ["O", 0.1638, 0.323, 0.9695], ["O", 0.8441, 0.6698, 0.5465], ["Sc", 0.7623, 0.0897, 0.7901], ["O", 0.8379, 0.6776, 0.9695], ["Ca", 0.0999, 0.2262, 0.6217], ["Sc", 0.0105, 0.1759, 0.9478], ["O", 0.6478, 0.828, 0.971], ["O", 0.3571, 0.5345, 0.8847], ["O", 0.0167, 0.5126, 0.5469], ["Sc", 0.8511, 0.1946, 0.8444], ["Ca", 0.3432, 0.9429, 0.6852], ["O", 0.792, 0.0015, 0.8218], ["Ca", 0.9006, 0.7509, 0.8951], ["Ca", 0.7861, 0.8072, 0.9444], ["Ca", 0.6254, 0.1327, 0.5723], ["O", 0.7752, 0.5555, 0.6897], ["O", 0.9991, 0.006, 0.9694], ["Ca", 0.4837, 0.7931, 0.8891], ["Sc", 0.9964, 0.0102, 0.6674], ["O", 0.014, 0.2269, 0.8703], ["O", 0.1704, 0.8314, 0.9688], ["Ca", 0.6391, 0.2537, 0.8797], ["O", 0.8425, 0.2743, 0.809], ["O", 0.5009, 0.5153, 0.546], ["O", 0.1663, 0.3186, 0.5466], ["O", 0.6665, 0.3295, 0.9684], ["Ca", 0.0218, 0.3192, 0.678], ["O", 0.8554, 0.3822, 0.8595], ["O", 0.6883, 0.5922, 0.9196], ["O", 0.6156, 0.8278, 0.6517], ["O", 0.5354, 0.9522, 0.6988], ["O", 0.3232, 0.3076, 0.6005], ["Ca", 0.6835, 0.1592, 0.9446], ["O", 0.6353, 0.6311, 0.6044], ["Ca", 0.7137, 0.5244, 0.6292], ["Sc", 0.4955, 0.8358, 0.9502], ["O", 0.8182, 0.1978, 0.7006], ["Ca", 0.6476, 0.0797, 0.7347], ["Ca", 0.8262, 0.5132, 0.9427], ["O", 0.6687, 0.9526, 0.5923], ["Ca", 0.3123, 0.4924, 0.942], ["O", 0.1614, 0.7294, 0.6684], ["Ca", 0.6522, 0.3116, 0.6806], ["Ca", 0.5286, 0.6956, 0.5721], ["Ca", 0.4192, 0.5188, 0.6258], ["Ca", 0.6852, 0.7055, 0.6798], ["O", 0.6958, 0.3431, 0.603], ["O", 0.9116, 0.1182, 0.6506], ["O", 0.5074, 0.3988, 0.6512], ["Ca", 0.505, 0.9038, 0.6227], ["O", 0.3445, 0.1628, 0.546], ["Sc", 0.1581, 0.6744, 0.9467], ["O", 0.3273, 0.6699, 0.6036], ["Sc", 0.8347, 0.0015, 0.5659], ["Sc", 0.8095, 0.5309, 0.8447], ["Sc", 0.2099, 0.3266, 0.8901], ["Ca", 0.1603, 0.9921, 0.9442], ["Ca", 0.4988, 0.3437, 0.9446], ["O", 0.4867, 0.5023, 0.9684], ["O", 0.9169, 0.7334, 0.8554], ["Ca", 0.7099, 0.353, 0.7914], ["O", 0.0082, 0.5102, 0.9681], ["O", 0.7613, 0.3213, 0.915], ["Ca", 0.1678, 0.1397, 0.5697], ["O", 0.7392, 0.5432, 0.8121], ["O", 0.0253, 0.6574, 0.9184], ["O", 0.8892, 0.4623, 0.6489], ["O", 0.824, 0.1595, 0.547], ["O", 0.8518, 0.1666, 0.9688], ["Ca", 0.7848, 0.8695, 0.6201], ["Sc", 0.3109, 0.2658, 0.6729], ["Ca", 0.4112, 0.1803, 0.6243], ["O", 0.4788, 0.9802, 0.5451], ["O", 0.619, 0.1374, 0.7731], ["O", 0.4141, 0.0175, 0.599], ["Ca", 0.978, 0.4294, 0.8958]]}, "definitions": "The barrier for holes is the channel's valence edge less the insulator's, and that for electrons is the insulator's conduction edge less the channel's. By our own rule, the glass's valence edge passes over one filled level for every 20 anions, which in oxides usually puts it 0.2 to 0.7 eV under the highest, and with nitrogen can put it further. Its conduction edge passes over up to as many empty levels that are spread over fewer than ten atoms.", "run_times": ["r²SCAN and HSE06 on the channel's crystal (8 atoms): 8 s on 16 vCPUs (Intel Xeon).", "melt, quench and vibrations of the glass with PET-MAD, 6 runs (114 atoms): 2,068 to 5,602 s each on 4 vCPUs (AMD EPYC).", "r²SCAN relaxation of the glass in the DFT code, 6 runs (114 atoms): 132 to 602 s each on 16 vCPUs (AMD EPYC, Intel Xeon).", "levels of the glass in the DFT code, once with HSE06 and twice with dielectric-dependent PBE0, 6 runs (114 atoms): 355 to 1,069 s each on 16 vCPUs (AMD EPYC, Intel Xeon).", "melt and quench of the insulator on the channel with PET-MAD, 10 runs (281 atoms): 759 to 2,661 s each on 16 vCPUs (AMD EPYC, Intel Xeon).", "r²SCAN relaxation of the stack in the DFT code, 10 runs (377 atoms): 207 to 1,723 s each on 16 vCPUs (AMD EPYC, Intel Xeon)."]}